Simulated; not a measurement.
{"subject": "Segregation of Sc in place of Al to the coincidence interface of Al3Sc(111) with N-terminated TiN(111)", "series": ["Guests in place of Al at the coincidence interface of Al3Sc(111) with N-terminated TiN(111), in which the guest changes", "Sc in place of Al at the interfaces of Al3Sc (L12), in which the other material or the faces that meet changes"], "method": "Plane-wave PAW r²SCAN, at a cutoff of 510 eV, with no spin–orbit coupling, zero-point energy or entropy. The periodic cell has 156 sites and one guest for every 0.87 nm² of the interface, 10.0 Å from its images. Its size is fixed, and its second interface, whose atoms are held, is 13.0 Å away across the Al3Sc. The learned potential PET-MAD proposed forms at the interface from 24 starts. r²SCAN relaxed 3 of those forms, mostly the likeliest to be lowest. The perfect crystal, in a cell of 108 sites, was searched likewise. A guest beside a vacancy wasn't tried, and a large one may lie lower there. Nor was it tried on the sites of the TiN or inside that, where it may lie lower. Relaxations ran to 0.015 eV/Å, looser than the program's default, on 4 k-points with a Gaussian smearing of 0.25 eV. Each energy is a single point on 27 k-points, at a smearing of 0.15 eV, with a search for lower electronic states, extrapolated to no smearing. In those the program solves a few k-points and interpolates to the rest, which isn't its default, and the search's trials take a coarser mesh. The other cells' meshes are about as dense. The other methods are such single points on r²SCAN's lowest structures, scaled to their own volume of Al3Sc: PBEsol (480 eV, lengths × 0.9961) and RPBE (480 eV, lengths × 1.0128). Neighbours are an element's atoms up to 1.25 times as far as its nearest. A Bader charge is left out where the program warned that the basins are ill-defined. A segregation energy is a form's energy less that of the guest's lowest form in the perfect crystal, so a negative one means that the interface binds it. Whether the guest would dissolve or precipitate isn't tested.", "known_errors": "In our tests on 6 cases at interfaces, twice the area moved the lowest segregation energy by 0.04 eV on average (8% of the mean size, and at most 0.11 eV), and the change in the work of separation by 0.07 eV on average (8% of the mean size, and at most 0.18 eV). Harder searches on other potentials found a form over 0.05 eV lower, in the bulk or at the interface, in none of 20 random cases, and on the faces in 4 of 20. None of those tests had a compound wire or SiO2. ", "lab_check": "Too few measurements could be compared to pass or fail our segregation energies at interfaces. Against the only one, a loosely measured enthalpy at Al's interface with Al₂O₃, r²SCAN bound the guest too weakly, by 57% of the measured size.", "clean_interface": {"method": "r²SCAN", "surface_cells_of_wire_and_partner": [1, 4], "angle_between_their_shortest_lattice_vectors_deg": 0.0, "wire_strain_percent": 0, "partner_principal_strains_percent": [-3.4, -3.4], "wire_thickness_A": 13.0, "partner_thickness_A": 8.8, "wire_atoms_in_a_full_layer": 12, "wire_atoms_added_at_the_interface": 0, "wires_outer_layers": [{"atoms": 12, "spacing_from_the_partners_first_layer_A": 1.15}], "pairs_across_the_interface": {"Al-N": {"shortest_A": 1.98, "within_2.3_A": {"pairs_per_nm2": 31.1, "mean_A": 1.98}}, "Al-Ti": {"shortest_A": 2.95, "within_3.37_A": {"pairs_per_nm2": 31.1, "mean_A": 2.96}}, "Sc-N": {"shortest_A": 2.16, "within_2.89_A": {"pairs_per_nm2": 10.4, "mean_A": 2.16}}, "Sc-Ti": {"shortest_A": 3.1, "within_3.96_A": {"pairs_per_nm2": 10.4, "mean_A": 3.1}}}, "work_of_separation_J_m2": 4.72, "work_of_parting_one_layer_within_the_wire_J_m2": 2.67, "found_by": "learned potentials' searches over translations and the number of the wire's formula units, with the lowest forms relaxed in r²SCAN. The orientation and termination were chosen, and the interface was kept sharp."}, "in_the_perfect_crystal": [{"form": "in place of Al", "r²SCAN": {"site_without_the_guest": {"neighbours": "4 Sc at a mean 2.89 Å and 8 Al at a mean 2.89 Å", "Voronoi_volume_A3": 17.1}, "guest_to_neighbours_A": {"Al": [2.9, 2.9, 2.9, 2.9, 2.91, 2.91, 2.91, 2.91], "Sc": [2.97, 2.97, 2.97, 2.97]}, "guest_Voronoi_volume_A3": 17.7, "largest_move_of_the_host_A": 0.08, "guest_Bader_charge_e": 1.22, "guest_Hirshfeld_moment_muB": 0.0}, "PBEsol": {"guest_Hirshfeld_moment_muB": 0.0}, "RPBE": {"guest_Hirshfeld_moment_muB": 0.0}}], "at_the_interface": [{"form": "in place of Al, 0.5 Å from the plane (the tightest site)", "such_places_per_nm2": 10.37, "r²SCAN": {"site_without_the_guest": {"neighbours": "3 N at a mean 1.98 Å", "Voronoi_volume_A3": 12.6}, "guest_to_neighbours_A": {"N": [2.1, 2.11, 2.11], "Al": [2.87, 2.87, 2.95, 2.95, 2.96, 2.96]}, "guest_Voronoi_volume_A3": 13.7, "largest_move_of_the_host_A": 0.13, "guest_Hirshfeld_moment_muB": 0.0, "segregation_energy_eV": -1.7}, "PBEsol": {"guest_Hirshfeld_moment_muB": 0.0}, "RPBE": {"guest_Hirshfeld_moment_muB": 0.0}}, {"form": "in place of Al, 3.0 Å from the plane (the roomiest site)", "such_places_per_nm2": 10.37, "r²SCAN": {"site_without_the_guest": {"neighbours": "4 Sc at a mean 2.87 Å, 8 Al at a mean 2.92 Å and 3 N at a mean 3.93 Å", "Voronoi_volume_A3": 17.3}, "guest_to_neighbours_A": {"Al": [2.84, 2.85, 2.92, 2.92, 2.97, 2.97, 2.99, 2.99], "Sc": [2.91, 2.95, 2.97, 2.98], "N": [3.82, 4.01, 4.01]}, "guest_Voronoi_volume_A3": 17.9, "largest_move_of_the_host_A": 0.12, "guest_Bader_charge_e": 1.19, "guest_Hirshfeld_moment_muB": 0.0, "segregation_energy_eV": 0.02}}], "lowest_form": {"segregation_energy_eV": {"r²SCAN": -1.7, "PBEsol": -1.67, "RPBE": -1.54}, "agreement": "The methods agree on the sign. In r²SCAN, PBEsol and RPBE the interface binds the guest. They span 0.16 eV, or 9% of the largest."}, "cohesion": {"method": "The cell is parted between its two materials by 13 Å of vacuum, with a dipole correction, and relaxed. The change in the work of separation is the guest's energy on the faces less that in its lowest form at the interface (Rice and Wang's measure), so a positive one strengthens it and a negative one embrittles it. This is ideal brittle parting, with no plasticity, and it matters only as far as the guest gathers there. r²SCAN relaxed 3 of the potential's forms on the faces. The two materials stay joined at the cell's second interface.", "lab_check": "This sort missed its lab check, of the sign of a guest's effect on adhesion. With the guest in the lowest form that counted on either face, r²SCAN (in some cases r²SCAN+rVV10) had the right sign in 12 of 13 cases where it lowers a measured adhesion, and in 6 of 11 where it raises one (3 of 11 before we found values on oxides' faces unsound, and stopped counting them). With the guest kept on the wire's face those were 9 of 13 and 9 of 11. Most of the measurements are loose, and a bare face can be far more reactive than a real one.", "doubts": ["Some of these results are doubtful; see the notes after them."], "with_the_guest_on_the_face_of_the_wire": {"form": "in place of Al, 0.3 Å beyond the outermost plane of the face of Al3Sc", "r²SCAN": {"site_without_the_guest": {"neighbours": "6 Al at a mean 2.91 Å and 3 Sc at a mean 2.95 Å"}, "guest_off_that_site_A": 0.31, "guest_to_neighbours_A": {"Al": [2.95, 2.96, 2.99, 2.99, 3.17, 3.18], "Sc": [2.97, 2.98, 3.26]}, "largest_move_of_the_host_A": 0.1, "guest_Bader_charge_e": 1.13, "guest_Hirshfeld_moment_muB": 0.53, "change_in_work_function_eV": -0.29, "segregation_energy_eV": -0.68}, "PBEsol": {"guest_Hirshfeld_moment_muB": 0.0}, "RPBE": {"guest_Hirshfeld_moment_muB": 0.28}, "change_in_work_of_separation_eV_per_guest": {"r²SCAN": 1.02, "PBEsol": 1.17, "RPBE": 1.1}}, "with_the_guest_on_the_face_of_the_other_material": {"form": "1.3 Å beyond the outermost plane of the face of TiN, with one Al site left empty on the other face", "r²SCAN": {"site_without_the_guest": {"neighbours": "6 Al at a mean 2.91 Å and 3 Sc at a mean 2.95 Å"}, "guest_to_neighbours_A": {"N": [1.99, 1.99, 1.99]}, "largest_move_of_the_host_A": 0.22, "guest_Bader_charge_e": 1.84, "guest_Hirshfeld_moment_muB": 0.0, "change_in_work_function_eV": -3.26}, "PBEsol": {"guest_Hirshfeld_moment_muB": 0.0}, "RPBE": {"guest_Hirshfeld_moment_muB": 0.0}}, "notes_on_the_results": {"doubts": ["The clean Al3Sc parts more easily within itself, so this isn't where the joint would break, and its own atoms may also gain by staying on the other face."]}}, "structure": {"about": "The lowest form at the interface, relaxed in r²SCAN, in Å, from the guest outwards. The interface is normal to z.", "cell": [[8.669, 5.005, 0.0], [-8.669, 5.005, 0.0], [2.89, -1.668, 21.847]], "atoms": "Sc 0.00 0.00 0.00; N 1.49 0.83 1.23; N 0.03 -1.71 1.23; N -1.52 0.88 1.15; Al 1.46 -2.47 0.06; Al 2.87 -0.03 0.06; Sc 1.46 2.54 -0.11; Sc -1.47 -2.54 -0.11; Al 0.03 1.65 -2.44; Al -1.42 -0.86 -2.44; Al -2.95 -0.03 0.08; Al -1.45 2.58 0.08; Ti 0.00 1.66 2.49; Ti -1.44 -0.84 2.49; Ti 1.44 -0.83 2.52; Sc 1.52 -0.88 -2.45; N 2.87 -1.66 1.21; N -0.03 3.37 1.22; N -2.93 -1.66 1.22; N -0.01 0.00 3.74; Al -2.85 1.64 -2.38; Al 2.91 1.65 -2.39; Al 0.03 -3.35 -2.39; Ti 2.87 1.67 2.51; Ti -0.01 -3.32 2.51; Ti -2.89 1.67 2.51; N 1.45 -4.17 1.07; N 4.34 0.83 1.07; N -4.35 0.80 1.22; N 1.44 2.50 3.73; N -1.45 -2.50 3.73; N -1.45 2.50 3.75; N -2.89 0.00 3.75; N 2.89 0.00 3.75; N 1.44 -2.51 3.75; Al -4.34 -2.46 0.08; Sc -4.32 2.50 -0.12; Sc -1.42 4.17 -2.38; Sc -4.33 -0.85 -2.38; Al 4.37 -0.84 -2.40; Sc -1.44 0.83 -4.78; Al 1.46 0.82 -4.79; Ti 1.44 4.16 2.51; Al 0.01 -1.68 -4.79; Ti -2.88 -3.33 2.51; Ti 4.33 -0.85 2.51; Ti 2.90 -3.33 2.51; Ti -4.34 -0.83 2.55; Ti 1.45 0.83 4.99; Ti -1.45 0.83 4.99; Ti 0.00 -1.67 4.99; Al -5.73 -0.02 0.08; Al 5.82 -0.03 0.07; Al 0.01 3.33 -4.78; Al -2.88 -1.67 -4.78; Al 2.91 -1.68 -4.79; Ti 0.00 3.33 4.99; Ti 2.88 -1.67 4.99; Ti -2.89 -1.67 4.99; N -5.74 -1.64 1.22; N 5.80 -1.64 1.22; N 4.33 -2.50 3.73; N 4.33 2.49 3.75; N 0.00 -5.00 3.75; N -0.01 1.66 6.23; N -1.44 -0.83 6.23; Al -5.76 1.64 -2.40; N 1.44 -0.83 6.25; Al 5.78 1.65 -2.41; Al -2.87 3.33 -4.77; Al -4.32 0.82 -4.77; Sc 4.35 0.82 -4.75; Ti 4.34 0.84 4.99; Ti 1.44 -4.18 4.99; Ti -4.34 0.84 4.99; N 5.77 0.00 3.75; N -5.79 0.00 3.75; N -2.88 1.66 6.23; N 2.90 1.66 6.23; N 0.01 -3.34 6.23; Al 0.01 -0.01 -7.13; N 7.22 0.79 1.22; Ti 0.01 -0.01 7.47; N 4.33 -0.83 6.23; N 2.88 -3.34 6.23; Al -7.21 -0.83 -2.41; N -4.33 -0.83 6.25; Al -5.76 -1.68 -4.77; Al -1.44 2.50 -7.13; Al -2.89 -0.01 -7.13; Al 1.45 -2.51 -7.13; Al 2.90 -0.01 -7.13; Ti 7.22 -0.84 2.55; Sc 1.45 2.50 -7.15; Sc -1.44 -2.51 -7.15; Ti 5.77 -1.67 4.99; Ti -5.77 -1.67 4.99; Ti 1.44 2.50 7.43; Ti -1.45 -2.51 7.43; Ti 2.88 -0.01 7.47; Ti 1.44 -2.50 7.47; Ti -1.45 2.51 7.47; Ti -2.90 -0.01 7.47; Al 8.63 -0.02 0.08; N 5.78 1.66 6.23; Sc -7.21 0.83 -4.75; Al 0.01 5.00 -7.13; Al 7.24 0.82 -4.77; Al 4.34 2.50 -7.12; Sc -4.32 2.49 -7.14; Ti 7.22 0.83 4.99; N 1.44 0.87 8.77; N -0.03 -1.69 8.77; Ti 4.33 -2.51 7.43; Ti -4.33 -2.50 7.47; N -1.45 0.83 8.91; Al -5.77 -0.01 -7.12; Al 5.79 -0.01 -7.12; N 0.03 3.32 8.77; N -2.86 -1.69 8.77; N 2.92 -1.69 8.77; Ti -5.77 -0.01 7.47; Ti 5.79 -0.01 7.47; N -7.22 -0.83 6.23; N 7.22 -0.84 6.25; Al 0.01 1.67 -9.49; Al -1.44 -0.85 -9.49; Sc 1.45 -0.84 -9.51; N 2.86 3.32 8.77; N -1.45 -4.14 8.77; N -4.33 0.87 8.77; N 4.33 0.83 8.91; N 1.44 -4.17 8.91; Al 0.04 1.69 9.90; Al -1.45 -0.89 9.90; Al 2.88 1.67 -9.49; Al -0.01 -3.34 -9.49; Al -2.90 1.67 -9.49; Sc 1.44 -0.84 10.09; Al 2.84 1.69 9.90; Al -0.04 -3.31 9.90; Al 1.45 4.16 -9.49; Al -2.93 1.69 9.90; Al -2.88 -3.34 -9.49; Al 4.34 -0.85 -9.49; Sc -1.44 4.17 -9.51; Sc -4.33 -0.84 -9.50; N 5.75 -1.69 8.77; Al 1.44 4.12 9.90; Al -2.85 -3.31 9.90; Al 4.33 -0.89 9.90; Al 2.93 -3.31 9.90; Sc -4.33 -0.84 10.09; Al -5.76 1.67 -9.49; Ti 8.66 -0.01 7.47; Sc 7.22 -0.84 10.09"}, "run_times": ["relaxations with the learned potential PET-MAD, which propose the guest's sites, 3 runs (108 to 156 atoms): 72 to 147 s each on 16 vCPUs (AMD EPYC).", "r²SCAN relaxation, 13 runs (108 to 156 atoms): 79 to 612 s each on 8 vCPUs (AMD EPYC, Intel Xeon).", "r²SCAN single point, with a search for lower electronic states, in the DFT code, 2 runs (108 atoms): 355 to 946 s each on 8 vCPUs (AMD EPYC).", "PBEsol stresses of the perfect crystal, for its lattice, in the DFT code (4 atoms): 5 s on 16 vCPUs (AMD EPYC).", "PBEsol single point, with a search for lower electronic states, in the DFT code, 2 runs (108 atoms): 137 to 152 s each on 8 vCPUs (AMD EPYC).", "RPBE stresses of the perfect crystal, for its lattice, in the DFT code (4 atoms): 5 s on 16 vCPUs (AMD EPYC).", "RPBE single point, with a search for lower electronic states, in the DFT code, 2 runs (108 atoms): 166 to 293 s each on 8 vCPUs (AMD EPYC).", "r²SCAN single point, with a search for lower electronic states, in the DFT code, 4 runs (156 atoms): 594 to 1,067 s each on 16 vCPUs (AMD EPYC, Intel Xeon).", "PBEsol single point, with a search for lower electronic states, in the DFT code (156 atoms): 390 s on 16 vCPUs (Intel Xeon).", "PBEsol single point, with a search for lower electronic states, in the DFT code, 4 runs (156 atoms): 19 to 30 s each on one H200.", "RPBE single point, with a search for lower electronic states, in the DFT code (156 atoms): 423 s on 16 vCPUs (Intel Xeon).", "RPBE single point, with a search for lower electronic states, in the DFT code, 4 runs (156 atoms): 25 to 46 s each on one H200.", "r²SCAN single point, with a search for lower electronic states, in the DFT code, 2 runs (156 atoms): 46 to 67 s each on one H200."]}